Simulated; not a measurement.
{"step": "Ni(EtCp)* → Ni(cyclo[C(CHCH3)CHCHCHCH])* + H*", "abbreviations": {"EtCp": "ethylcyclopentadienyl, C7H9"}, "face": "Ni₂Al₃(10-11)", "about": "Part of a network of reactions for the thermal atomic layer deposition of Ni2Al3 on itself. The slab was cut from the crystal at rev-vdW-DF2's lattice (a = 4.023, c = 4.895 Å), and is 8.5 Å thick, with its lowest 56% of atoms held and Al outermost. In rev-vdW-DF2 it had the lowest surface energy of 27 endings of 9 low-index faces that aren't polar, each in its smallest cell, at chemical potentials midway between those of the film's equilibria with its two neighbouring solids. In rev-vdW-DF2's tests of this slab with Cl, CO and an adatom, a finer k-mesh than the energies' moved an energy of adsorption by up to 0.01 eV (0.9%), a wider cell (where the site was the same) by 0.01 eV (0.9%), and more held layers by 0.04 eV (2.9%), where the percentages are of those energies' mean size.", "method": "Plane-wave PAW DFT in our DFT code. rev-vdW-DF2 made the structures and vibrations, from starts that learned potentials proposed, and r²SCAN+rVV10, optB88-vdW and RPBE are single points on those structures. optB88-vdW is close kin to rev-vdW-DF2, so their agreement shows little, and RPBE has no dispersion, so it binds large fragments too weakly. A star marks what is adsorbed. Each fragment is alone in its cell on a clean face, where a film that grows is crowded and rough. Energies are electronic, with no zero-point energy unless they say so. The slab is Al60Ni30, with its lowest 50 atoms held, in a cell of 1.21 nm² by 27.5 Å, with a dipole correction. Its k-mesh is 2×2 shifted for structures and 3×3 for energies, which are extrapolated from a Gaussian smearing of 0.2 eV. Each energy had a search for lower electronic states. rev-vdW-DF2's also tested for a magnet, and the other methods have spin only where it found one. Wavenumbers are with the slab held still, so by the reduced mass the stretch of a bond to one of its atoms is too low, by up to about half where that atom is much the lighter. Reactants and products are each at their lowest found, and apart, from runs that aren't among those timed here. Atoms count as bonded within 1.22 times the sum of their covalent radii plus 0.1 Å, and hollows of different stacking aren't told apart.", "search": "The learned potential PET-MAD began 18 scans and 40 guesses with the bonds half made, and refined the lowest, which it also tried at 24 other places. Another learned potential climbed from 32 copies of the lowest tops. DFT tried 3 of the lowest paths, and a lower one may exist. Moves between sites and conformers are taken to be faster than the step. One calculator jumped between all these structures, which is the likely cause of any warning on its trajectory's energy.", "known_errors": ["Against 15 barriers of small molecules on Ru, Rh, Ir and NiAl, derived from measurements (three are those of functionals that match molecular beams, one of them RPBE), the mean absolute error was 0.41 eV (46% of the mean size) in rev-vdW-DF2, 0.50 (55%) in r²SCAN+rVV10, 0.35 (39%) in optB88-vdW and 0.16 (18%) in RPBE. On average rev-vdW-DF2 put the 7 from the gas 0.56 eV (77%) too low, the 5 splittings on the surface 0.29 eV (31%) too low and the 3 recombinations 0.28 eV (22%) too high. In rev-vdW-DF2, 29 differences between them of over 0.2 eV (0.87 on average) were 58% off, and 86% had the right sign. So rev-vdW-DF2 missed our pass mark (0.2 eV and 25%, with differences under 50% off and 85% right in sign). RPBE met it. Trends between faces are barely tested. No measured case had a halogen, a precursor or a large ligand, or was on Mo or a silicide.", "In all 26 whole reactions that were checked against tabulated enthalpies (of metal halides, carbonyls and RuO₄), all four methods put the way from the gaseous precursor to the film too far uphill, by a mean 1.6 to 1.9 eV a molecule (47% to 57% of the mean size). Their spread doesn't show this error, and how it's shared among the steps is unknown.", "A random 162 steps were searched again on PET-MAD alone, about three times as hard and from another seed. In rev-vdW-DF2 its top was over 0.1 eV lower (about 14% of a typical barrier) in 24, and that much higher in 11. Only 10 of the lower ones were converged saddles that lead to the products, and those were at most 0.5 eV lower.", "As a test of the program alone, VASP made r²SCAN+rVV10 single points on the same structures for 1099 steps of smaller fragments without spin. Its barriers differed from our DFT code's by a mean 0.004 eV (0.6% of their mean size), and by at most 0.03."], "outcome": "The top is a saddle that was converged on DFT's forces, with a negative curvature along its mode. DFT relaxations from its two sides gave the structures before and after it. Those could stop at 0.05 eV/Å, so either may be a shelf and no true minimum.", "top_above_the_reactants_eV": {"rev-vdW-DF2": 1.09, "r²SCAN+rVV10": 1.26, "optB88-vdW": 1.06, "RPBE": 1.14, "range": "0.20 eV, 18% of their mean size (0.20 eV without RPBE)"}, "reaction_energy_eV": {"rev-vdW-DF2": -0.17, "r²SCAN+rVV10": -0.16, "optB88-vdW": -0.21, "RPBE": -0.01, "range": "0.20 eV, 145% of their mean size (0.05 eV without RPBE)", "signs": "too near zero to tell"}, "rates": {"about": "By transition-state theory, at kT/h over the highest in free energy of the top and the two sides, with no tunnelling, diffusion or count of equivalent paths. Where two fragments meet, a constant is per site, and is to be multiplied by both coverages. The adsorbate's atoms vibrate harmonically on a rigid slab, with imaginary modes and those under 50 cm⁻¹ raised to that, which understates the entropy of what is loosely bound.", "°C": [200, 300, 400], "forward": {"rev-vdW-DF2_zero_point_change_to_the_top_eV": -0.21, "rev-vdW-DF2_prefactor_over_the_top_at_300_°C_per_s": "4.6e+12", "log10_rate_constant_per_s": {"rev-vdW-DF2": [3.1, 4.9, 6.1], "r²SCAN+rVV10": [1.4, 3.4, 4.9], "optB88-vdW": [3.5, 5.2, 6.4], "RPBE": [2.7, 4.5, 5.8], "range": [2.1, 1.8, 1.5], "range_without_RPBE": [2.1, 1.8, 1.5]}}, "backward": {"rev-vdW-DF2_zero_point_change_to_the_top_eV": -0.05, "rev-vdW-DF2_prefactor_over_the_top_at_300_°C_per_s": "2.7e+13", "log10_rate_constant_per_s": {"rev-vdW-DF2": [0.4, 2.8, 4.4], "r²SCAN+rVV10": [-1.2, 1.4, 3.2], "optB88-vdW": [0.3, 2.7, 4.3], "RPBE": [1.6, 3.7, 5.2], "range": [2.8, 2.3, 2.0], "range_without_RPBE": [1.6, 1.4, 1.2]}}}, "in_rev-vdW-DF2": {"apart": {"Ni(EtCp)*": "Ni to 4 Al", "Ni(cyclo[C(CHCH3)CHCHCHCH])*": "Ni to 4 Al; C to 1 Al", "H*": "H to 1 Al"}, "along_the_path": {"before": {"eV_against_the_top_on_the_structures_mesh": -1.08, "parting_C6–H7_Å": 1.11, "bonded": "Ni to 4 Al"}, "top": {"eV_against_the_top_on_the_structures_mesh": 0.0, "parting_C6–H7_Å": 1.85, "bonded": "Ni to 4 Al; H to 1 Al"}, "after": {"eV_against_the_top_on_the_structures_mesh": -0.14, "parting_C6–H7_Å": 2.82, "bonded": "Ni to 4 Al; H to 1 Al"}}, "at_the_top": {"bonds_to_the_slab_Å": {"Ni1–Al(s)": [2.35, 2.41, 2.41, 2.45], "H7–Al(s)": [1.71]}, "own_bonds_Å": {"C2–C6": 1.5, "C6–C9": 1.4, "Ni1–C10": 2.17, "C9–C10": 1.46, "Ni1–C12": 2.07, "C10–C12": 1.43, "Ni1–C14": 2.08, "C12–C14": 1.44, "Ni1–C16": 2.18, "C9–C16": 1.45, "C14–C16": 1.42}, "bader_charge_e": -2.39, "bader_charges_e": {"Ni1": -1.54, "C2": 0.03, "C6": -0.01, "C9": -0.03, "C10": -0.13, "C12": -0.12, "C14": -0.11, "C16": -0.12}, "work_function_eV": {"clean": 3.87, "with_it": 3.64}, "largest_move_of_a_slab_atom_Å": 0.46, "wavenumbers_cm-1": "393i 47 59 72 121 143 153 167 180 213 265 303 374 447 525 552 578 615 654 730 777 785 815 833 870 888 950 994 1012 1034 1035 1074 1174 1194 1249 1297 1330 1354 1368 1392 1422 1432 1513 2884 2930 3003 3072 3117 3120 3131 3141", "structure_Å": "Ni1 0.00 0.00 1.50; C2 1.54 -3.62 3.67; H3 1.43 -4.71 3.55; H4 2.30 -3.28 2.94; H5 1.96 -3.42 4.67; C6 0.24 -2.92 3.46; H7 -0.10 -3.71 1.83; H8 -0.67 -3.43 3.78; C9 0.15 -1.53 3.32; C10 1.25 -0.58 3.17; H11 2.30 -0.83 3.17; C12 0.73 0.75 3.29; H13 1.31 1.66 3.38; C14 -0.71 0.65 3.34; H15 -1.40 1.49 3.45; C16 -1.05 -0.72 3.27; H17 -2.07 -1.12 3.32; Al(s) 1.65 -0.95 0.02; Al(s) -1.67 1.05 0.05; Al(s) 0.95 1.67 0.05; Al(s) -0.97 -1.54 0.01; Al(s) -0.28 -4.34 0.25"}}, "run_times": ["a search for a fragment's poses with the learned potential PET-MAD (107 atoms): 703 s on 16 vCPUs (Intel Xeon).", "a search for a step's saddles with the learned potential PET-MAD (107 atoms): 2,146 s on 16 vCPUs (AMD EPYC).", "rev-vdW-DF2 search for a saddle and its ends in our DFT code, with the learned potential PET-MAD choosing the steps (107 atoms): 1,623 s on 16 vCPUs (Intel Xeon).", "rev-vdW-DF2 relaxation of a slab in our DFT code (90 atoms): 31 s on 16 vCPUs (AMD EPYC).", "rev-vdW-DF2 single point on a slab in our DFT code, with a search for lower electronic states, 3 runs (90 to 107 atoms): 22 to 587 s each on 16 vCPUs (AMD EPYC, Intel Xeon).", "r²SCAN+rVV10 single point on a slab in our DFT code, with a search for lower electronic states, 2 runs (90 to 107 atoms): 162 to 209 s each on 16 vCPUs (AMD EPYC, Intel Xeon).", "optB88-vdW single point on a slab in our DFT code, with a search for lower electronic states, 2 runs (90 to 107 atoms): 123 to 173 s each on 16 vCPUs (Intel Xeon).", "RPBE single point on a slab in our DFT code, with a search for lower electronic states, 2 runs (90 to 107 atoms): 88 to 205 s each on 16 vCPUs (Intel Xeon).", "searches for saddles and their ends with a learned potential, and not DFT (107 atoms): 20 s on one shared H100.", "rev-vdW-DF2 force constants of an adsorbate by finite differences in our DFT code, 3 runs (107 atoms): 512 to 691 s each on 16 vCPUs (AMD EPYC)."]}